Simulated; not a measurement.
{"formula": "Y3Ni7B2", "space_group": "R-3m", "property": "plasma frequency and Fermi velocity", "method": {"name": "r²SCAN", "program": "The DFT code and BoltzTraP2 26.3.1", "known_error": "In our tests on 28 metals, its plasma frequencies missed the measured ones by 13% in the median and were mostly too high, most of all in the magnets Fe and FeSn, at 1.7 and 2.6 times the measured."}, "notes": ["BoltzTraP2 interpolated the bands from 396 irreducible k-points. The sums over the Fermi surface are at 300 K, without spin–orbit coupling. The plasma frequency is Drude's, unscreened. All electrons are taken to have one mean free path λ, which isn't calculated. Correlations that make electrons heavier are left out."], "caution": "The crystal's structure or ground state is in some doubt; see the notes after the results.", "structure": {"cell": {"a": 5.063, "c": 21.292}, "sites": [["Y", "3a", 0, 0, 0], ["Y", "6c", 0, 0, 0.1447], ["Ni", "3b", 0, 0, 0.5], ["Ni", "18h", 0.1646, 0.8354, 0.4001], ["B", "6c", 0, 0, 0.3315]], "relaxed_in": "r²SCAN", "starting_structure": "a guess, made by putting other elements into a structure that a learned potential had relaxed, and scaling its cell"}, "values": {"plasma_frequency_eV": 3.01, "rms_fermi_velocity_1e5_m_per_s": 2.76, "resistivity_times_mean_free_path_1e-16_ohm_m2": 16.4, "lowest_plasma_frequency_eV": 2.74, "highest_plasma_frequency_eV": 3.5, "resistivity_times_mean_free_path_along_best_axis_1e-16_ohm_m2": 13.4, "resistivity_times_mean_free_path_along_worst_axis_1e-16_ohm_m2": 18.4}, "ground_state": {"method": "r²SCAN", "program": "dft", "energy_above_hull_meV_per_atom": 9, "magnetic_order": "none"}, "notes_on_the_results": {"notes": ["The plasma frequency is 2.74 eV in the ab plane and 3.50 along c, with a root mean square of 3.01. On their own k-mesh, these sums have 0.60 states per eV and atom at the Fermi level.", "The resistivity times λ is 18.4 × 10⁻¹⁶ Ω m² in the ab plane and 13.4 along c, with a harmonic mean of 16.4.", "The remaining notes are on the crystal's structure and ground state.", "The crystal lies 9 meV per atom above another structure of this formula, one from the Materials Project in space group P6_3/mmc."]}, "run_times": {"this_property": ["r²SCAN single point with band energies (12 atoms, 320 k-points, bands at 58 k-points): 20 s on 4 vCPUs (AMD EPYC).", "r²SCAN single point with band energies, 4 runs (12 atoms, 320 k-points): from 10 s (bands at 144 k-points) to 21 s (bands at 396 k-points) on 16 vCPUs, summing to 66 s.", "BoltzTraP2, band interpolation and Boltzmann transport, 3 runs (12 atoms, 7 bands): from 3 s (58 irreducible k-points) to 4 s (396 irreducible k-points) on 4 vCPUs (AMD EPYC), summing to 10 s.", "Together these used 20 vCPU-minutes."]}}